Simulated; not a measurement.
{"formula": "HgGa4As4S", "space_group": "R3m", "property": "Seebeck coefficient against doping and temperature", "of": {"carriers": "electrons"}, "method": {"name": "Boltzmann equation at a constant relaxation time, on HSE06's bands with spin–orbit coupling, as our own script fitted them to its levels and r²SCAN's", "program": "The DFT code and BoltzTraP2 26.3.1", "known_error": "In our tests on 16 doped crystals with gaps under 1 eV in r²SCAN, it missed 66 measured coefficients by 20 μV/K in the median, and nine in ten by under 70. Our checks add no k-points between the lines that a note describes, so a value can occasionally be off by several times what they show, above all where many bands cross near an edge, as in a supercell."}, "notes": ["Each mass is that of one parabolic band with as many electrons and the same conductivity or Seebeck coefficient.", "The values without an axis are for grains of all orientations side by side.", "While one sign of carrier conducts, the coefficient depends on how the relaxation time changes with energy, and not on its length. The second set of values has scattering in proportion to the density of states, which in doped crystals missed measurements by more, nearly always falling short, and sometimes had the wrong sign.", "Doping only moves the Fermi level in the static crystal's bands, which is crude at 10²¹ per cm³. Phonon drag and polarons are left out, and whether the crystal can be so doped or so heated isn't calculated."], "caution": "Some of these results are doubtful; see the notes after them.", "values": {"net_doping_per_cm3": [1e+18, 1e+19, 1e+20, 1e+21], "seebeck_coefficient_microvolt_per_K": {"300 K": [-164, -50, null, null], "600 K": [-250, -97, null, null], "900 K": [-309, -140, null, null]}, "seebeck_coefficient_with_scattering_by_density_of_states_microvolt_per_K": {"300 K": [-117, -18, null, null], "600 K": [-191, -44, null, null], "900 K": [-240, -73, null, null]}, "seebeck_coefficient_by_axis_microvolt_per_K": {"a": {"300 K": [-163, -49, null, null], "600 K": [-248, -95, null, null], "900 K": [-306, -139, null, null]}, "c": {"300 K": [-165, -52, null, null], "600 K": [-253, -100, null, null], "900 K": [-312, -144, null, null]}}, "conductivity_over_relaxation_time_1e18_per_ohm_m_s": {"300 K": [0.37, 2.9, null, null], "600 K": [0.33, 2.7, null, null], "900 K": [0.29, 2.5, null, null]}, "conductivity_over_relaxation_time_by_axis_1e18_per_ohm_m_s": {"a": {"300 K": [0.36, 2.8, null, null], "600 K": [0.32, 2.6, null, null], "900 K": [0.28, 2.4, null, null]}, "c": {"300 K": [0.38, 3.1, null, null], "600 K": [0.34, 2.9, null, null], "900 K": [0.31, 2.7, null, null]}}, "undoped_seebeck_coefficient_microvolt_per_K": {"600 K": -625, "900 K": -430}, "undoped_seebeck_coefficient_with_scattering_by_density_of_states_microvolt_per_K": {"600 K": -852, "900 K": -567}, "undoped_seebeck_coefficient_by_axis_microvolt_per_K": {"a": {"600 K": -526, "900 K": -365}, "c": {"600 K": -845, "900 K": -570}}, "undoped_conductivity_over_relaxation_time_1e18_per_ohm_m_s": {"600 K": 0.00013, "900 K": 0.0065}, "undoped_conductivity_over_relaxation_time_by_axis_1e18_per_ohm_m_s": {"a": {"600 K": 0.00013, "900 K": 0.0066}, "c": {"600 K": 0.00012, "900 K": 0.0062}}, "undoped_carriers_of_each_sign_per_cm3": {"600 K": 320000000000000.0, "900 K": 1.9e+16}, "fermi_level_above_the_conduction_band_bottom_eV": {"300 K": [0.04, 0.21, null, null], "600 K": [-0.01, 0.19, null, null], "900 K": [-0.08, 0.16, null, null]}, "conductivity_mass_in_electron_masses": {"300 K": [0.077, 0.098, null, null], "600 K": [0.086, 0.1, null, null], "900 K": [0.096, 0.11, null, null]}, "seebeck_mass_in_electron_masses": {"300 K": [0.07, 0.078, null, null], "600 K": [0.073, 0.081, null, null], "900 K": [0.078, 0.086, null, null]}, "highest_power_factor_over_relaxation_time_1e10_W_per_m_K2_s": {"300 K": 1.0, "600 K": 2.7, "900 K": 6.5}, "doping_at_that_power_factor_per_cm3": {"300 K": 2e+18, "600 K": 5e+18, "900 K": 7e+19}, "seebeck_coefficient_at_that_power_factor_microvolt_per_K": {"300 K": -136, "600 K": -134, "900 K": -78}, "with_a_coefficient_of_at_least_100_microvolt_per_K": {"highest_power_factor_over_relaxation_time_1e10_W_per_m_K2_s": {"900 K": 5.0}, "doping_at_that_power_factor_per_cm3": {"900 K": 1e+19}, "seebeck_coefficient_at_that_power_factor_microvolt_per_K": {"900 K": -120}}, "gap_of_these_bands_eV": 1.01}, "structure": {"cell": {"a": 4.024, "c": 49.834}, "sites": [["Hg", "3a", 0, 0, 0], ["Ga", "3a", 0, 0, 0.1982], ["Ga", "3a", 0, 0, 0.4004], ["Ga", "3a", 0, 0, 0.5968], ["Ga", "3a", 0, 0, 0.7993], ["As", "3a", 0, 0, 0.0511], ["As", "3a", 0, 0, 0.2475], ["As", "3a", 0, 0, 0.4497], ["As", "3a", 0, 0, 0.8486], ["S", "3a", 0, 0, 0.6426]], "relaxed_in": "r²SCAN", "starting_structure": "a calculated one, made by putting other elements into a structure from the Materials Project or the Crystallography Open Database and relaxing it with the learned potential PET-OMat"}, "ground_state": {"method": "r²SCAN", "program": "dft", "energy_above_hull_meV_per_atom": 13, "magnetic_order": "none"}, "notes_on_the_results": {"notes": ["The bands are r²SCAN's, corrected by a fit to HSE06's own levels at 34 k-points. Near the edges the fit misses a point that is left out of it by about 2 meV, on average.", "The bands have a gap of 1.01 eV, against a gap of 0.59 eV in r²SCAN with spin–orbit coupling.", "The sums count the calculated bands' states within 1.2 eV of the band edges, with BoltzTraP2's limit on the Fermi function's argument (fd._FD_XMAX) set to 60. For the second set, our script finds the mean squared velocity at each energy in bins of 0.005 meV, on up to eight randomly shifted k-meshes.", "BoltzTraP2 interpolated the bands from 619 k-points that symmetry leaves distinct, and misses further points near the edges by about 1 meV. The crystal's lattice planes lie up to 16.6 Å apart, so each k-point near a band edge was put on a line of 16 across the zone, at right angles to those planes. As a check, the sums were repeated with lines of half as many, and with a Fourier series that is smoother from one line to the next, each time with other random shifts. That changes the given tables of Seebeck coefficients and conductivities by 1% or less, with a coefficient's size taken as at least 86 μV/K and at most 500.", "The undoped values hang on the gap, and the coefficient above all on the assumption that electrons and holes have the same relaxation time. At 600 and 900 K they hold only for a perfect crystal, since a real one's defects can outnumber so few carriers. At 300 K so few carriers cross the gap that they aren't given.", "A null Seebeck coefficient at one doping is where the Fermi level would lie over 0.5 eV beyond the gap, which wasn't calculated.", "The highest power factor is sought among the dopings of 10¹⁷ to 10²¹ per cm³ that give the coefficient the carriers' own sign, and leave the Fermi level within 0.5 eV of the gap. At 900 K it is still rising at one of those limits. At 900 K its coefficient is under 100 μV/K in size, so the carriers' own conduction of heat would leave a poor thermoelectric.", "The remaining notes are on the crystal's structure and ground state.", "Without spin–orbit coupling, a narrow gap in r²SCAN of a compound of Sb, Te, Hg or Tl can be too wide as well as too narrow."]}, "run_times": {"this_property": ["r²SCAN+SOC single point with band energies, 11 runs (10 atoms, 100 k-points): from 12 s (bands at 3 k-points) to 2.0 min (bands at 103 k-points) on 16 vCPUs, summing to 12 min.", "Gaussian-process model of a hybrid's correction to the bands, 3 runs: 1 to 2 s each on 4 vCPUs (AMD EPYC), summing to 4 s.", "HSE06+SOC single point with band energies, 2 runs (10 atoms, 16 k-points, light settings): 2.4 min (bands at 12 k-points) and 5.7 min (bands at 18 k-points) on 16 vCPUs (AMD EPYC).", "BoltzTraP2, band interpolation and Boltzmann transport, 3 runs (10 atoms, 24 bands): from 38 s (323 irreducible k-points) to 45 s (619 irreducible k-points) on 4 vCPUs (AMD EPYC), summing to 2.1 min.", "Together these used 5.4 vCPU-hours."]}}